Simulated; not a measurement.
{"formula": "KFeO2", "space_group": "Pbca", "property": "relaxed structure and ground state", "method": {"name": "LAK", "program": "VASP 6.6.1", "in_general": "The crystal is relaxed with density functional theory in VASP, a plane-wave PAW code, using LAK, a meta-GGA functional, with spin. DFT starts from a learned potential's guess (PET-MAD or PET-OMat) where that lies near the starting structure, and from the starting structure too where the guess goes far. A few collinear magnetic orders are tried wherever a moment survives, and the relaxation keeps the starting symmetry unless such an order lowers it. All this is at 0 K, for perfectly ordered crystals, without zero-point energy, spin–orbit coupling, a Hubbard U or long-range dispersion forces. VASP gives the energies, forces and stresses, and our own optimiser moves the atoms and the cell, with the stress corrected for the finite cutoff."}, "structure": {"cell": {"a": 5.608, "b": 11.262, "c": 15.916}, "sites": [["K", "8c", 0.2112, 0.2333, 0.1828], ["K", "8c", 0.2388, 0.0125, 0.5596], ["Fe", "8c", 0.2267, 0.235, 0.4349], ["Fe", "8c", 0.2671, 0.5103, 0.8103], ["O", "8c", 0.0548, 0.5206, 0.2132], ["O", "8c", 0.0589, 0.696, 0.0107], ["O", "8c", 0.1394, 0.5916, 0.3976], ["O", "8c", 0.1732, 0.1682, 0.8414]], "relaxed_in": "LAK", "starting_structure": "a measured one from the Crystallography Open Database", "before_relaxation": {"space_group": "Pbca", "cell": {"a": 5.577, "b": 11.227, "c": 15.89}, "sites": [["K", "8c", 0.184, 0.238, 0.18], ["K", "8c", 0.242, 0.008, 0.572], ["Fe", "8c", 0.215, 0.237, 0.435], ["Fe", "8c", 0.243, 0.506, 0.817], ["O", "8c", 0.068, 0.519, 0.216], ["O", "8c", 0.091, 0.711, 0.017], ["O", "8c", 0.157, 0.584, 0.404], ["O", "8c", 0.218, 0.169, 0.839]]}}, "values": {"volume_Å3_per_atom": 15.71, "density_g_per_cm3": 3.36, "formation_energy_eV_per_atom": -1.942, "band_gap_eV": 3.2, "least_direct_gap_eV": 3.2, "magnetic_order": "antiferromagnetic", "net_spin_moment_μB_per_formula_unit": 0.0, "largest_atomic_spin_moment_μB": 3.63}, "measured": ["Measured at an unlisted temperature: a = 5.577 Å, b = 11.227 Å and c = 15.890 Å (Tomkowicz and Szytuła, Journal of Physics and Chemistry of Solids 38, 1117, 1977; COD 1530885). The relaxed volume is 1.0% larger. In the measured cell, the relaxed fractional coordinates put every atom within 0.27 Å of its measured place. One K atom's nearest neighbours in the measured crystal include O at 2.82 Å, and in the relaxed one those two lie 3.24 Å apart, while another O has come from 3.17 to 2.84 Å."], "notes_on_the_results": {"notes": ["Relaxed KFeO₂: space group Pbca, 64 atoms in the primitive cell, 15.71 Å³ per atom, 3.36 g/cm³", "Neighbours: K1 has 8 O at 2.77 to 3.39 Å, 1 Fe at 3.30 Å and 4 K (1 at 3.40, 1 at 3.47 and 2 at 3.53 Å) [1 more O at 3.52 Å]. K2 has 6 O (5 at 2.62 to 2.88 and 1 at 3.39 Å), 1 Fe at 3.20 Å and 4 K at 3.30 to 3.50 Å [2 more O at 3.56 to 3.62 Å]. Fe1 and Fe2 have 4 O at 1.87 to 1.88 Å [FeO₄ tetrahedron, angles 107 to 114°]. O1 and O4 have 2 Fe at 1.87 to 1.88 Å (130 to 137° apart) and 4 K (2 at 2.68 to 2.84 and 2 at 3.24 to 3.39 Å). O2 and O3 have 2 Fe at 1.87 to 1.88 Å (130 to 139° apart) and 3 K at 2.62 to 3.06 Å. The shortest Fe–Fe distance is 3.40 Å.", "DFT ends in this structure both from the starting structure and from a learned potential's guess.", "Formation energy: −1.942 eV per atom, from bcc K (space group Im-3m), ferromagnetic bcc Fe (space group Im-3m) and O₂ molecules.", "Magnetism: antiferromagnetic, with no net moment. Spins are opposed in all of the Fe2–Fe2 pairs at 3.40 Å and in all of the Fe1–Fe2 pairs at 3.41 Å. The spins form alternating (120) layers, 2.0 Å apart. The moments within atomic spheres, whose radii are about 0.4 of each atom's shortest bond and so grow with it, are Fe1 ±3.62, Fe2 ±3.63 μB. A doubled cell would be over our limit of 80 atoms, so spins that are one cell apart were parallel in every start.", "This is the lowest state found from nine collinear starts. On the structure relaxed from parallel spins, rougher runs with fewer k-points give the states these energies in meV per Fe, by the share of pairs that are opposed: this order (all of Fe2–Fe2 at 3.41 Å, all of Fe1–Fe2 at 3.43 Å, all at 3.49 Å and all of Fe1–Fe1 at 3.53 Å), −345; all of Fe2–Fe2 at 3.41 Å, none of Fe1–Fe2 at 3.43 Å, all at 3.49 Å and all of Fe1–Fe1 at 3.53 Å, −264; all of Fe2–Fe2 at 3.41 Å, all of Fe1–Fe2 at 3.43 Å, none at 3.49 Å and all of Fe1–Fe1 at 3.53 Å, −262; parallel, 0. With each relaxed and with the full k-points, this state lies 371 meV per Fe below parallel spins. The list leaves out further states, from −262 up.", "Band gap (LAK): 3.20 eV, direct, at the zone-boundary point k = (0.5, 0, 0). Here k is in the reciprocal axes of the conventional cell."]}, "run_times": {"this_calculation": ["The learned potential PET-OMat, first guess at the structure, which DFT may not use (64 atoms): 15 s on 4 vCPUs (AMD EPYC).", "VASP, LAK single point, 12 runs (64 atoms, spin-polarised): from 24 min (6 k-points, light settings) to 3.1 h (30 k-points) on 16 vCPUs, summing to 12 h.", "VASP, LAK single point (64 atoms, 6 k-points, light settings): 2.0 h on 4 vCPUs (AMD EPYC).", "The learned potential PET-OMat, finite-difference Hessian to precondition DFT's relaxation, 4 runs (64 atoms): 12 to 28 s each on 4 vCPUs, summing to 70 s.", "VASP, LAK relaxation, 4 runs (64 atoms, spin-polarised): from 2.3 h (6 k-points, 7 steps) to 5.9 h (6 k-points, 14 steps) on 32 vCPUs (AMD EPYC), summing to 16 h.", "VASP, LAK single point with band energies (64 atoms, 30 k-points, bands at 82 k-points, spin-polarised): 5.6 h on 32 vCPUs (Intel Xeon).", "Together these used 874 vCPU-hours."]}}